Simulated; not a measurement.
{"formula": "Au6In2Sb", "space_group": "P-3m1", "property": "orbital make-up of the electronic states", "method": {"name": "r²SCAN, with Löwdin's projections of the states", "program": "our DFT code", "known_error": "In our tests on 61 crystals, our DFT code and VASP agreed within 0.05 eV on a centre and 1 point on a share nine times in ten, but another choice of orbitals often changes a share by 10 to 60% of itself, and typically moves a centre by 0.1 eV, or by 0.3 for an early metal's d and 0.7 for a metal's p."}, "notes": ["Our DFT code projects the states on free atoms' orbitals, made orthogonal by Löwdin's method, and our own script averages over energy, so counts and shares are approximate.", "A shell's centre is the mean energy of the middle 80% of its filled states, over all its element's atoms, and its marks are the means around their 10% and 90% points. Its count includes its share of the bonds, so a formally empty shell has one too.", "Energies are from the Fermi level, and states are counted down to −12 eV, or −17 for In 5s, In 5p, Sb 5s and Sb 5p. A shell may have gaps between its marks, so its centre is a mean and needn't be a level. Weight in a distant band can pull a mark far out, and the centre too.", "Densities of states are of both spins, and are converged to about 5%, except beside narrow peaks and in dips. Those at the Fermi level are averaged over about 0.1 eV, so beside a steep edge they take in its tail.", "The rest of the states lies in shells that aren't named, such as most elements' outer s, or in no orbital, as between the atoms. Most metals' empty p shells aren't projected on, so their neighbours' counts and shares take in part of that weight.", "These states are calculated without spin–orbit coupling, which would split Au 5d, In 5p and Sb 5p."], "caution": "The crystal's structure or ground state is in some doubt; see the notes after the results.", "values": {"filled_shells": {"Au 5d": {"electrons_per_atom": 9.7, "centre_eV": -4.6, "lower_mark_eV": -6.0, "upper_mark_eV": -3.1}, "In 5s": {"electrons_per_atom": 1.4, "centre_eV": -5.67, "lower_mark_eV": -8.4, "upper_mark_eV": -0.9}, "In 5p": {"electrons_per_atom": 2.1, "centre_eV": -3.82, "lower_mark_eV": -7.1, "upper_mark_eV": -0.6}, "Sb 5s": {"electrons_per_atom": 1.8, "centre_eV": -9.48, "lower_mark_eV": -11.4, "upper_mark_eV": -2.1}, "Sb 5p": {"electrons_per_atom": 3.3, "centre_eV": -4.17, "lower_mark_eV": -7.2, "upper_mark_eV": -0.7}}, "states_at_the_fermi_level_per_eV_per_atom": 0.36, "mean_states_per_eV_per_atom_in_ranges_from_the_fermi_level": {"−1.5 to 0 eV": 0.32, "−0.3 to 0 eV": 0.36, "0 to 0.3 eV": 0.34, "0 to 1.5 eV": 0.36}, "shares_at_the_fermi_level_percent": {"In 5p": 19, "Sb 5p": 18, "Au 5d": 18, "In 5s": 10, "Sb 5s": 3, "the rest": 32}, "states_at_the_fermi_level_per_eV_per_atom_of_its_element": {"Au 5d": 0.097, "In 5s": 0.16, "In 5p": 0.32, "Sb 5s": 0.094, "Sb 5p": 0.58}}, "structure": {"cell": {"a": 4.944, "c": 8.887}, "sites": [["Au", "2c", 0, 0, 0.3318], ["Au", "2d", "1/3", "2/3", 0.0012], ["Au", "2d", "1/3", "2/3", 0.3345], ["In", "2d", "1/3", "2/3", 0.6589], ["Sb", "1a", 0, 0, 0]], "relaxed_in": "r²SCAN", "starting_structure": "a calculated one from the Alexandria database"}, "ground_state": {"method": "r²SCAN", "program": "our DFT code", "energy_above_hull_meV_per_atom": 51, "magnetic_order": "none"}, "notes_on_the_results": {"notes": ["Within 1.5 eV of the Fermi level the density of states, per eV and atom and averaged over about 0.1 eV, is highest (0.43) at +1.00 eV. Within 1.5 eV of the Fermi level it is lowest (0.29) at −1.25 eV.", "The remaining notes are on the crystal's structure and ground state.", "The crystal's relaxation moved far from the starting structure.", "The crystal's relaxation began in space group C2/m with 9 atoms in the primitive cell, and ended within 0.03 Å of the higher symmetry of space group P-3m1."]}, "run_times": {"this_property": ["Our DFT code, r²SCAN single point with density of states (9 atoms, 256 k-points, 1,800-point k-mesh for the density of states): 29 s on 16 vCPUs (AMD EPYC)."]}}